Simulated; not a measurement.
{"formula": "Sr2Cu(AsO4)2", "space_group": "C2/m", "property": "dielectric response", "method": {"name": "r²SCAN finite displacements for the vibrations and the Born charges, by forces and Berry phases, and HSE06 perturbation theory for the electronic permittivity, at 0 K, in its magnetic order and averaged over that order's domains", "program": "dft", "known_error": "In our tests of this method on magnetic insulators in which HSE06 gave a value, most of them with a U, the electronic permittivity was typically 5% from the measured one (12 crystals, whose mean errors reached 10%), and the static one typically 7% (15, many measured at room temperature, whose mean errors reached 21%)."}, "notes": ["Perturbation theory here doesn't take r²SCAN with spin, so the electronic permittivity is HSE06's, on the same structure.", "The indices and the reflectance, at normal incidence, hold well below the gap and above the vibrations, and the polarisability is by Clausius and Mossotti's relation. A single permittivity is a mean over directions, and the single index and the reflectance follow from the mean electronic permittivity. The principal indices are listed lowest first, and the birefringence is their spread.", "Tensors have x along a and y in the plane of a and b, and a Born tensor is that of the atom at its site's listed position, with a row for each direction of the field. An element's sites are numbered in the structure's order.", "The listed frequencies are harmonic, at Γ and transverse, with each degenerate set given once. Stability away from Γ wasn't calculated.", "The remaining notes are on the crystal's structure and ground state.", "r²SCAN can choose the wrong magnetic order, or give one to a crystal that really has none."], "caution": "The crystal's structure or ground state is in some doubt; see the notes after the results.", "values": {"static_permittivity": 7.57, "electronic_permittivity": 2.82, "ionic_permittivity": 4.76, "refractive_index": 1.68, "principal_refractive_indices": [1.636, 1.685, 1.711], "birefringence": 0.075, "reflectance_below_the_gap": 0.064, "electronic_polarisability_Å3_per_formula_unit": 18.0, "static_permittivity_tensor": [[6.1, 0, -0.91], [0, 9.31, 0], [-0.91, 0, 7.32]], "electronic_permittivity_tensor": [[2.81, 0, 0.06], [0, 2.93, 0], [0.06, 0, 2.71]], "born_charges_e": [{"site": "Sr", "mean": 2.48, "tensor": [[2.69, 0, -0.06], [0, 2.17, 0], [-0.11, 0, 2.57]]}, {"site": "Cu", "mean": 1.77, "tensor": [[1.89, 0, 0.41], [0, 2.65, 0], [0.77, 0, 0.76]]}, {"site": "As", "mean": 3.21, "tensor": [[2.72, 0, 0.35], [0, 3.64, 0], [-0.12, 0, 3.26]]}, {"site": "O1", "mean": -1.59, "tensor": [[-1.55, 0, -0.37], [0, -1.62, 0], [-0.22, 0, -1.58]]}, {"site": "O2", "mean": -1.62, "tensor": [[-2.07, 0, 0.19], [0, -1.02, 0], [0.27, 0, -1.78]]}, {"site": "O3", "mean": -1.68, "tensor": [[-1.36, -0.21, -0.16], [-0.26, -2.25, -0.54], [-0.1, -0.42, -1.43]]}], "infrared_active_frequencies_cm-1": [104, 121, 132, 133, 166, 176, 209, 280, 283, 354, 380, 407, 434, 501, 747, 814, 839, 876], "permittivity_that_each_adds": [1.19, 0.72, 0.25, 0.05, 0.69, 0.03, 0.18, 0.02, 0.41, 0.24, 0.35, 0.09, 0.0, 0.13, 0.21, 0.07, 0.04, 0.09], "other_optical_frequencies_cm-1": [74, 75, 98, 115, 145, 158, 187, 200, 252, 344, 353, 395, 444, 505, 741, 826, 846, 902], "highest_polar_longitudinal_frequency_cm-1": 924}, "structure": {"cell": {"a": 11.817, "b": 5.251, "c": 6.806, "beta": 108.71}, "sites": [["Sr", "4i", 0.3316, 0, 0.2761], ["Cu", "2a", 0, 0, 0], ["As", "4i", 0.3555, 0, 0.7871], ["O", "4i", 0.214, 0, 0.627], ["O", "4i", 0.4518, 0, 0.6553], ["O", "8j", 0.1294, 0.2437, 0.0506]], "relaxed_in": "r²SCAN", "starting_structure": "a calculated one, made by putting other elements into a structure from the Materials Project or the Crystallography Open Database and relaxing it with the learned potential PET-OMat"}, "ground_state": {"method": "r²SCAN", "program": "dft", "energy_above_hull_meV_per_atom": 8, "magnetic_order": "antiferromagnetic"}, "notes_on_the_results": {"notes": ["Of the 4.76 that the ions add to the mean permittivity, 1.19 comes from the vibration at 104 cm⁻¹ (kinetic energy 59% Sr, 21% O and 13% As), 0.72 from that at 121 cm⁻¹ (56% O, 25% Sr and 12% Cu) and 0.69 from that at 166 cm⁻¹ (59% Sr, 16% O and 16% As). The polar vibrations' mean frequency, weighted by what each adds and taken over inverse squares, is 148 cm⁻¹.", "The lowest optical vibration's kinetic energy is 75% Sr, 13% As and 12% O, and the highest one's 83% O and 17% As.", "The structure's symmetry forbids piezoelectricity.", "For comparison, the crystal was relaxed again and calculated wholly in PBEsol, with a U of 7 eV on Cu. Its volume there is 0.8% smaller. Its gap on the k-mesh is then 2.09 eV. That gives a mean electronic permittivity of 3.27 and a static one of 8.89, with the lowest vibration at 66 cm⁻¹. That relaxation, and any run in PBEsol with phonons or Berry phases, count in this record's times, but not in its values.", "The remaining notes are on the crystal's structure and ground state.", "Without a U, the gap in r²SCAN of a compound with moments on an open d shell can be several times too narrow."]}, "run_times": {"this_property": ["r²SCAN finite-difference Γ-point phonons with their ground state (26 atoms, 48 k-points, spin-polarised): 14 min on 16 vCPUs (Intel Xeon).", "r²SCAN single point with Berry-phase polarisation, 40 runs (26 atoms, 75 k-points, spin-polarised): 21 to 75 s each on 16 vCPUs, summing to 33 min.", "HSE06 single point (26 atoms, 12 k-points, spin-polarised): 23 s on 16 vCPUs (AMD EPYC).", "HSE06 DFPT permittivity and Born charges with their ground state (26 atoms, 12 k-points, further k-points of its own for the field's response, spin-polarised): 6.4 min on 32 vCPUs (AMD EPYC).", "PBEsol+U single point, 3 runs (26 atoms, spin-polarised): from 10 s (32 k-points) to 23 s (108 k-points) on 16 vCPUs (AMD EPYC), summing to 44 s.", "PBEsol+U search for the lowest filling of the orbitals (26 atoms, 8 k-points, spin-polarised, light settings): 28 s on 4 vCPUs (AMD EPYC).", "PBEsol+U relaxation (26 atoms, 32 k-points, spin-polarised, 5 steps): 18 s on 16 vCPUs (AMD EPYC).", "PBEsol+U single point with band energies, 2 runs (26 atoms, 108 k-points, spin-polarised): 28 s (bands at 22 k-points) and 41 s (bands at 77 k-points) on 16 vCPUs (AMD EPYC).", "PBEsol+U DFPT Γ-point phonons, permittivity and Born charges with their ground state (26 atoms, 48 k-points, further k-points of its own for the field's response, spin-polarised): 7.0 min on 16 vCPUs (Intel Xeon).", "Together these used 19 vCPU-hours."]}}